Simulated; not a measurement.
{"formula": "Hf2Ni2Sn", "space_group": "P4/mbm", "property": "orbital make-up of the electronic states", "method": {"name": "r²SCAN, with Löwdin's projections of the states", "program": "our DFT code", "known_error": "In our tests on 61 crystals, our DFT code and VASP agreed within 0.05 eV on a centre and 1 point on a share nine times in ten, but another choice of orbitals often changes a share by 10 to 60% of itself, and typically moves a centre by 0.1 eV, or by 0.3 for an early metal's d and 0.7 for a metal's p."}, "notes": ["Our DFT code projects the states on free atoms' orbitals, made orthogonal by Löwdin's method, and our own script averages over energy, so counts and shares are approximate.", "A shell's centre is the mean energy of the middle 80% of its filled states, over all its element's atoms, and its marks are the means around their 10% and 90% points. Its count includes its share of the bonds, so a formally empty shell has one too.", "Energies are from the Fermi level, and states are counted down to −12 eV, or −17 for Hf 5d, Sn 5s and Sn 5p. A shell may have gaps between its marks, so its centre is a mean and needn't be a level. Weight in a distant band can pull a mark far out, and the centre too.", "Densities of states are of both spins, and are converged to about 5%, except beside narrow peaks and in dips. Those at the Fermi level are averaged over about 0.1 eV, so beside a steep edge they take in its tail.", "The rest of the states lies in shells that aren't named, such as most elements' outer s, or in no orbital, as between the atoms. Most metals' empty p shells aren't projected on, so their neighbours' counts and shares take in part of that weight.", "These states are calculated without spin–orbit coupling, which would split Hf 5d and Sn 5p.", "The remaining notes are on the crystal's structure and ground state.", "A real form can lie above another if it is made at high pressure or temperature. DFT can also misrank two forms, as r²SCAN puts rutile above anatase, and hcp Co above bcc."], "values": {"filled_shells": {"Hf 5d": {"electrons_per_atom": 3.2, "centre_eV": -2.75, "lower_mark_eV": -5.6, "upper_mark_eV": -0.5}, "Ni 3d": {"electrons_per_atom": 8.8, "centre_eV": -2.37, "lower_mark_eV": -3.6, "upper_mark_eV": -1.3}, "Sn 5s": {"electrons_per_atom": 1.3, "centre_eV": -8.54, "lower_mark_eV": -10.1, "upper_mark_eV": -4.1}, "Sn 5p": {"electrons_per_atom": 3.0, "centre_eV": -3.72, "lower_mark_eV": -6.4, "upper_mark_eV": -1.0}}, "states_at_the_fermi_level_per_eV_per_atom": 0.37, "mean_states_per_eV_per_atom_in_ranges_from_the_fermi_level": {"−1.5 to 0 eV": 0.71, "−0.3 to 0 eV": 0.42, "0 to 0.3 eV": 0.39, "0 to 1.5 eV": 0.55}, "shares_at_the_fermi_level_percent": {"Hf 5d": 49, "Ni 3d": 26, "Sn 5p": 9, "Sn 5s": 1, "the rest": 14}, "states_at_the_fermi_level_per_eV_per_atom_of_its_element": {"Hf 5d": 0.46, "Ni 3d": 0.24, "Sn 5s": 0.019, "Sn 5p": 0.17}}, "structure": {"cell": {"a": 7.024, "c": 3.378}, "sites": [["Hf", "4g", 0.1658, 0.6658, 0], ["Ni", "4h", 0.374, 0.874, 0.5], ["Sn", "2b", 0, 0, 0.5]], "relaxed_in": "r²SCAN", "starting_structure": "a calculated one from the Materials Project"}, "ground_state": {"method": "r²SCAN", "program": "our DFT code", "energy_above_hull_meV_per_atom": 41, "magnetic_order": "none"}, "notes_on_the_results": {"notes": ["Within 1.5 eV of the Fermi level the density of states, per eV and atom and averaged over about 0.1 eV, is highest (1.36) at the lower end of that range. Within 1.5 eV of the Fermi level it is lowest (0.34) at +0.50 eV.", "The remaining notes are on the crystal's structure and ground state.", "Another structure of this formula, one from the Materials Project in space group P4_2/mnm, lies 11 meV per atom below the crystal."]}, "run_times": {"this_property": ["Our DFT code, r²SCAN single point with density of states (10 atoms, 275 k-points, 1,900-point k-mesh for the density of states): 24 s on 16 vCPUs (AMD EPYC)."]}}